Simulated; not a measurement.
{"title": "On fluorinated β-Ga₂O₃(010), with 11.6 F per nm², BBr₃ hands one Br to one Ga atom, and leaves with one of the surface's halogen atoms", "sort": "barrier of a ligand exchange", "process": "A model of a step in thermal atomic layer etching. Materials and reagents are varied systematically, so this pair needn't be a known or workable etch.", "equation": "F* + BBr₃ → Br* + BFBr₂", "notation": "A star marks what is bound to the surface. Each gas is the one written molecule, though some would condense or form dimers, as those of Al and Ga do strongly.", "surface": "fluorinated β-Ga₂O₃(010), with 11.6 F per nm². The reacting atom is one of the top Ga atoms, chosen for its bonds to F. It starts with 3 F and 2 O as neighbours, of which no F is terminal. Only paths that hand the ligand to that atom were searched.", "series": [{"series": "On fluorides and fluorinated surfaces, BBr₃ hands one Br to a metal atom, and leaves with one of the surface's halogen atoms", "what_changes": "the surface", "here": "fluorinated β-Ga₂O₃(010), with 11.6 F per nm²"}, {"series": "On fluorinated β-Ga₂O₃(010), with 11.6 F per nm², a reagent hands one Br to one Ga atom, and leaves with one of the surface's halogen atoms", "what_changes": "the reagent", "here": "BBr₃"}, {"series": "On fluorinated β-Ga₂O₃(010), with 11.6 F per nm², BL₃ hands one L to one Ga atom, and leaves with one of the surface's halogen atoms", "what_changes": "the ligand L", "here": "Br"}], "method": {"slab": "The slab was cut from the bulk crystal, with 6 planes, of which the lowest 2 are held. Some of the top layer's O were each exchanged for two F, at places that were sought with the learned potential PET-MAD and ranked in r²SCAN+rVV10. Its back has the same ending, which is held too. For this record DFT relaxed all but the 48 held atoms of the slab's 136 (Ga₄₈O₅₆F₃₂), in a periodic cell of 11.59 by 12.21 Å at 104° (1.37 nm²) that is 27.5 Å high.", "dft": "Plane-wave PAW DFT, with a cutoff of 570 eV (around which the plane waves fade out), the Γ point alone, Gaussian smearing of 0.02 eV and a dipole correction. Each gas is one molecule in a box, at the same cutoff. Structures were converged on r²SCAN+rVV10's own forces, to 0.03 eV/Å unless a doubt says otherwise, by our optimiser, in which a learned potential only chooses the next point. Each energy is then a single point with a search for lower electronic states, magnetic ones included. The values in HSE06-D3(BJ), rev-vdW-DF2, RPBE and ωB97M-V are such single points on r²SCAN+rVV10's structures, and not those methods' own minima or saddles. RPBE has no dispersion term, so can put a state that dispersion binds, as it does a large adsorbed molecule, far too high.", "search": "Paths were searched with the potential PET-MAD (PET-MAD-S 1.6, learned from r²SCAN without spin), with D3(BJ) added. From 48 choices of reacting atoms it relaxed 196 poses with the bonds half made, tried to climb from 35 of them to saddles, and drove the bonds from 20 other starts, and found 24 paths, repeats included. The choices were of these sorts: B goes to a terminal F that isn't bonded to that Ga atom; B goes to a bridging F of the same Ga atom; B goes to a bridging F that isn't bonded to that Ga atom. 6 of the lowest paths were then tried in DFT. The record gives one that runs downhill from the gas if there is one, and otherwise the lowest, preferring those without side reactions. A lower path, or another reaction altogether, may exist. Any barrier between the gas and the path's start wasn't searched for in DFT. Where a path's products lie above its saddle, it was ranked mostly by their energy in the potential.", "zero_point_terms": "They are harmonic, from the vibrations of 12 atoms at and around the reacting bonds, with all the others held.", "warnings": "The optimiser's points go through the program's interface for dynamics, which can warn of a trajectory's energy whenever the search jumps to an unrelated structure. A real change of electronic state at a given structure shows against its single point, and is then listed as a doubt."}, "known_errors": ["This sort missed our check against the temperatures at which chlorosilanes begin to exchange Cl for F on fluoride powders, which tests only an order. Over 14 cases, the path's highest point over the free reagent in r²SCAN+rVV10 put 16 of 22 like pairs (73%) in the measured order, where the mark was 75% and chance gives 50%. No other reagent or sort of surface was tested. Si(CH₃)₄, which doesn't react, lay above SiCl₄ on 5 of the 5 fluorides that have both values, where the mark was 5 of 6. No single step's measured barrier was found.", "A search with twice the effort and another seed led DFT to a highest saddle or a product over 0.1 eV lower in 8 of 28 repeated cases (by up to 1.19 eV), and to another sort of outcome in 3. On bare oxides alone, it found a lower one in 4 of 7. A finer k-mesh changed 14 cases' energies by 0.003 eV on average (0.4% of their mean size), and by at most 0.01.", "Molecules and crystals passed our check of the changes between like cases, against measured or tabulated enthalpies, which include the vibrations that these energies lack. r²SCAN+rVV10's mean errors, with their shares of the enthalpies' mean size, were 0.17 eV (5%) for 19 sublimations of halides, 0.10 eV (9%) for 13 gaseous dimers and adducts, 0.31 eV (33%) for 9 gas reactions that each exchange two to four F for Cl (half of it from InF₃ alone) and 0.33 eV (35%) for 4 reactions that form gaseous acetylacetonates. In the first two groups its values mostly lie above the enthalpies. On r²SCAN+rVV10's structures the four shares were 4, 8, 50 and 52% in HSE06-D3(BJ); 11, 10, 39 and 46% in rev-vdW-DF2; 43, 42, 41 and 53% in RPBE; 4, 5, 35 and 24% in ωB97M-V.", "Energies are electronic ones, extrapolated to no smearing, with no zero-point, thermal or entropy terms and no spin–orbit coupling. They hold for this slab and coverage, and the slab's size wasn't varied for this case.", "No deeper bound state was searched for in this case."], "reacting_bonds": {"site_and_mechanism": "B goes to a terminal F that isn't bonded to that Ga atom", "bonds_to_form": ["Br138–Ga125", "B137–F134"], "bonds_to_break": ["B137–Br138"]}, "outcome": "No saddle was found on this path, and the barrier is unknown. The atoms were dragged into the product's bonding, and fell out of it when they were let go. The path ends -0.01 eV from the products apart, with a force of 0.5 eV/Å, so it may rise well above them.", "values": [{"quantity": "barrier", "definition": "No saddle was found, in r²SCAN+rVV10. The other methods didn't test that.", "eV": null}, {"quantity": "adsorption energy", "definition": "The energy of the adsorbed complex less that of the reactants apart. It's negative where the gas binds. That state is a chemically bound adduct, with B137–F134 formed. Only places near the reacting sites were searched.", "eV": {"r²SCAN+rVV10": -1.8, "HSE06-D3(BJ)": -1.8, "rev-vdW-DF2": -1.51, "RPBE": -0.36, "ωB97M-V": -1.76}, "agreement": "The slab's 4 methods with dispersion agree on the sign, and span 0.29 eV, or 16% of r²SCAN+rVV10's value. RPBE, without dispersion, has the same sign as r²SCAN+rVV10.", "zero_point_term_to_add_eV": {"r²SCAN+rVV10": 0.03}}, {"quantity": "reaction energy", "definition": "The energy of the products apart less that of the reactants apart. It's negative where the step releases energy. The surface after was relaxed from this path's end, and may not be in its lowest form.", "eV": {"r²SCAN+rVV10": -1.16, "HSE06-D3(BJ)": -1.24, "rev-vdW-DF2": -1.12, "RPBE": -0.94, "ωB97M-V": -1.23}, "agreement": "The slab's 4 methods with dispersion agree on the sign, and span 0.12 eV, or 10% of r²SCAN+rVV10's value. RPBE, without dispersion, has the same sign as r²SCAN+rVV10.", "zero_point_term_to_add_eV": {"r²SCAN+rVV10": 0.02}}, {"quantity": "reaction energy once the surface has settled", "definition": "The same equation's energy, with the surface after in the lowest form that a separate search found for the ligand on that atom. It was relaxed by DFT, at a cutoff of 570 eV throughout, and no path to it was calculated. This record's doubts don't cover that form.", "eV": {"r²SCAN+rVV10": -1.28, "rev-vdW-DF2": -1.23, "RPBE": -1.01, "HSE06-D3(BJ)": -1.39, "ωB97M-V": -1.29}, "agreement": "The slab's 4 methods with dispersion agree on the sign, and span 0.16 eV, or 12% of r²SCAN+rVV10's value. RPBE, without dispersion, has the same sign as r²SCAN+rVV10."}], "notes": ["Once the gas had left, the ligand moved to another atom, from Ga125 to Ga118.", "DFT also converged a saddle of a proposed path, at -0.71 eV from the reactants apart, which isn't on the path that is given."], "states": {"about": "All of these are r²SCAN+rVV10's, unless a key names another method. An atom's number is its place in the cell, and a bonded neighbour is any atom within about 1.3 times the sum of the covalent radii, which at a saddle can be a mere contact. Energies count from the surface before the step, with any arriving gas far away. Stiff vibrations are the harmonic ones above 1300 cm⁻¹, of the atoms around the reacting bonds alone. A slab's gap and edges are those of the whole thin slab at its k-points, surface states and underside included, so they aren't the material's own. Where a molecule has no bound empty level, its LUMO is a state of its box. The dipole is the whole cell's, and is positive where its positive end is on top. A bond is called parted once it's over a fifth longer than at first, so its atoms can still be bonded neighbours.", "in_order": [{"state": "the surface before the step", "is": "a minimum", "bonded_neighbours_Å": {"Ga125": "O102 1.85, O116 1.87, F109 1.93, F131 1.94, F129 1.98", "F134": "Ga118 1.74"}, "bader_charges_e": {"Ga125": 2.11, "F134": -0.72}, "gap_eV": {"r²SCAN+rVV10": 3.34, "HSE06-D3(BJ)": 4.58}, "band_edges_from_the_vacuum_eV": {"r²SCAN+rVV10": {"highest_filled": -8.92, "lowest_empty": -5.59}, "HSE06-D3(BJ)": {"highest_filled": -9.83, "lowest_empty": -5.24}}, "dipole_e_Å": 0.0}, {"state": "the arriving gas", "is": "a molecule of BBr₃", "lengths_Å": {"B137–Br138": 1.9}, "bonded_neighbours_Å": {"B137": "Br140 1.90, Br138 1.90, Br139 1.90", "Br138": "B137 1.90"}, "bader_charges_e": {"B137": 1.73, "Br138": -0.58}, "homo_lumo_gap_eV": {"r²SCAN+rVV10": 4.63, "HSE06-D3(BJ)": 5.41}}, {"state": "the adsorbed complex", "is": "a minimum off the path, the lowest that was found with the gas whole, which may lie at another site", "energy_eV": -1.8, "lengths_Å": {"B137–Br138": 2.1, "B137–F134": 1.41, "Br138–Ga118": 2.52}, "bonded_neighbours_Å": {"Ga118": "O116 1.86, O90 1.89, O106 1.96, F122 1.96, F134 2.11, Br138 2.52", "F134": "B137 1.41, Ga118 2.11", "B137": "F134 1.41, Br139 1.92, Br140 2.07, Br138 2.10", "Br138": "B137 2.10, Ga118 2.52"}, "bader_charges_e": {"Ga118": 1.99, "F134": -0.86, "B137": 1.81, "Br138": -0.43, "sum over the atoms from the gas": 0.38}, "gap_eV": {"r²SCAN+rVV10": 2.66, "HSE06-D3(BJ)": 3.54}, "dipole_e_Å": 0.32, "other_bonds_since_the_reactants": "Ga118–Br138 and Ga125–Br140 formed, and Ga118–F134 parted"}, {"state": "the path's start", "is": "a minimum", "energy_eV": -1.4, "lengths_Å": {"Br138–Ga125": 2.51, "B137–F134": 1.45, "B137–Br138": 2.11}, "other_bonds_since_the_reactants": "Ga119–Br139 formed"}, {"state": "the path's end", "is": "no minimum, but the point to which the atoms were dragged", "energy_eV": -1.17, "lengths_Å": {"Br138–Ga125": 2.4, "B137–F134": 1.4, "B137–Br138": 2.61}}, {"state": "the surface after the step", "is": "a minimum", "lengths_Å": {"Br138–Ga125": 3.62}, "bonded_neighbours_Å": {"Ga125": "O102 1.86, O116 1.87, F109 1.93, F131 1.94, F129 1.98", "Br138": "Ga118 2.28"}, "bader_charges_e": {"Ga125": 2.1, "Br138": -0.48}, "gap_eV": {"r²SCAN+rVV10": 2.59, "HSE06-D3(BJ)": 3.49}, "band_edges_from_the_vacuum_eV": {"r²SCAN+rVV10": {"highest_filled": -8.04, "lowest_empty": -5.45}, "HSE06-D3(BJ)": {"highest_filled": -8.59, "lowest_empty": -5.1}}, "dipole_e_Å": 0.1, "other_bonds_since_the_reactants": "Ga118–Br138 formed"}, {"state": "the leaving gas", "is": "a molecule of BBr₂F", "lengths_Å": {"B137–F134": 1.31}, "stiff_vibrations_per_cm": [1314], "bonded_neighbours_Å": {"F134": "B137 1.31", "B137": "F134 1.31, Br139 1.90, Br140 1.90"}, "bader_charges_e": {"F134": -0.84, "B137": 2.03}, "homo_lumo_gap_eV": {"r²SCAN+rVV10": 5.66, "HSE06-D3(BJ)": 6.46}}]}, "structures": {"about": "Positions in Å of the reacting groups and the atoms that hold them, with the vacuum along +z. The minima and saddles are r²SCAN+rVV10's. The slab is periodic in its plane, so two bonded atoms may be printed a cell apart.", "the path's start": "O102 4.32 0.06 13.76; F109 5.72 2.14 14.78; O116 2.84 2.19 14.93; Ga118 3.09 3.98 14.74; Ga119 8.90 3.95 14.94; Ga125 4.28 0.99 15.42; F129 5.96 -0.09 16.10; F131 2.79 -0.02 16.27; F134 4.39 4.29 16.20; B137 5.05 3.93 17.44; Br138 4.49 1.92 17.74; Br139 7.04 4.07 17.23; Br140 4.36 4.97 18.92", "the surface after the step": "O102 4.34 -0.01 13.63; F109 5.71 2.13 14.80; O116 2.89 2.09 14.80; Ga118 3.14 3.95 14.93; Ga119 8.95 3.96 14.88; Ga125 4.27 0.91 15.24; F129 5.81 0.00 16.09; F131 2.90 0.01 16.27; Br138 3.95 4.03 17.06"}, "run_times": ["search for a molecule's low forms with the learned potential OrbMol-v2, 2 runs (4 atoms): 11 to 13 s each on 8 vCPUs (AMD EPYC).", "search for the step's paths with the learned potential PET-MAD and D3(BJ) (140 atoms): 3,273 s on 16 vCPUs (AMD EPYC).", "r²SCAN+rVV10 relaxation, with the learned potential PET-MAD choosing the steps, 6 runs (136 to 140 atoms): 41 to 202 s each on 16 vCPUs (AMD EPYC, Intel Xeon).", "r²SCAN+rVV10 single point, with a search for lower electronic states, 8 runs (136 to 140 atoms): 73 to 902 s each on 16 vCPUs (AMD EPYC, Intel Xeon).", "r²SCAN+rVV10 relaxation of a molecule in the DFT code, with the learned potential PET-MAD choosing the steps, 3 runs (4 atoms): 14 to 41 s each on 8 vCPUs (AMD EPYC).", "r²SCAN+rVV10 single point of a molecule in the DFT code, with a search for lower electronic states, 5 runs (4 atoms): 17 to 60 s each on 8 vCPUs (AMD EPYC).", "r²SCAN+rVV10 search for saddles and their ends in the DFT code, with the learned potential PET-MAD choosing the steps (140 atoms): 5,356 s on 16 vCPUs (Intel Xeon).", "rev-vdW-DF2 single point of a molecule in the DFT code, with a search for lower electronic states, 4 runs (4 atoms): 21 to 47 s each on 8 vCPUs (AMD EPYC, Intel Xeon).", "RPBE single point of a molecule in the DFT code, with a search for lower electronic states, 4 runs (4 atoms): 10 to 25 s each on 8 vCPUs (AMD EPYC, Intel Xeon).", "HSE06-D3(BJ) single point of a molecule in the DFT code, with a search for lower electronic states, 3 runs (4 atoms): 32 to 46 s each on 8 vCPUs (AMD EPYC, Intel Xeon).", "ωB97M-V single point of a molecule in the DFT code, with a search for lower electronic states, 3 runs (4 atoms): 84 to 163 s each on 8 vCPUs (AMD EPYC, Intel Xeon).", "rev-vdW-DF2 single point, with a search for lower electronic states, 3 runs (136 atoms): 44 to 89 s each on 16 vCPUs (AMD EPYC).", "RPBE single point, with a search for lower electronic states, 3 runs (136 atoms): 32 to 56 s each on 16 vCPUs (AMD EPYC).", "HSE06-D3(BJ) single point, with a search for lower electronic states, 3 runs (136 atoms): 14 to 18 s each on one H200.", "ωB97M-V single point, with a search for lower electronic states (136 atoms): 35 s on one H100.", "rev-vdW-DF2 single points on 2 structures in the DFT code, with a search for lower electronic states (140 atoms): 150 s on 16 vCPUs (Intel Xeon).", "RPBE single points on 2 structures in the DFT code, with a search for lower electronic states (140 atoms): 144 s on 16 vCPUs (Intel Xeon 6975P-C).", "HSE06-D3(BJ) single points on 2 structures in the DFT code, with a search for lower electronic states (140 atoms): 1,346 s on 16 vCPUs (Intel Xeon).", "ωB97M-V single points on 2 structures in the DFT code, with a search for lower electronic states (140 atoms): 5,742 s on 16 vCPUs (Intel Xeon).", "r²SCAN+rVV10 force constants by finite differences in the DFT code, 3 runs (136 to 140 atoms): 467 to 814 s each on 16 vCPUs (AMD EPYC).", "r²SCAN+rVV10 force constants by finite differences in the DFT code, 2 runs (4 atoms): 137 to 142 s each on 8 vCPUs (AMD EPYC, Intel Xeon).", "ωB97M-V single point, with a search for lower electronic states, 2 runs (136 atoms): 35 to 46 s each on one H200.", "search for low forms with the learned potential PET-MAD and D3(BJ) (136 atoms): 1,212 s on 16 vCPUs (AMD EPYC).", "r²SCAN+rVV10 relaxation of a molecule in the DFT code, with the learned potential OrbMol-v2 choosing the steps, 2 runs (4 atoms): 14 to 15 s each on 16 vCPUs (AMD EPYC).", "HSE06-D3(BJ) single point of a molecule in the DFT code, with a search for lower electronic states (4 atoms): 11 s on one H200.", "ωB97M-V single point of a molecule in the DFT code, with a search for lower electronic states (4 atoms): 12 s on one H200."]}